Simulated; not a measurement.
{"material": "amorphous CaMgSi₂O₆", "defect": "Cr in place of Mg", "method": "These results are calculated by density functional theory, in the hybrid HSE06 unless a key names another functional. The film is modelled by 6 periodic cells, with no surface, which were chosen from 8 for a low energy, a wide gap and few dangling bonds. First the learned potential PET-MAD-S 1.6 quenched them from the melt at about 70 K/ps, with springs to keep hot anions from pairing. r²SCAN then aged each by keeping whichever of over 100 local disturbances lowered it, and r²SCAN+rVV10 relaxed it to zero stress. Plain r²SCAN then relaxed its atoms once more. Each site is a random Mg atom of a cell. The film only relaxes about the defect, and isn't melted or annealed with it, so an impurity that was there during growth may be bonded otherwise. Our plane-wave PAW DFT code relaxed each charge at fixed volume and spin, first in r²SCAN (500 eV) from distorted starts and from the neighbouring charges' structures, and then in HSE06 (450 eV) from the best of those, at the k-point (¼, ¼, ¼), with Γ too for the band edges. Spin–orbit coupling and zero-point motion are left out. Charged cells have Kumagai and Oba's correction, and vertical levels that of Gake et al., both in our own code, with the film's dielectric constants from perturbation theory in r²SCAN, at Γ in one to three of its cells.", "known_error": "In our tests, mostly on vacancies, H and main-group guests in oxides and nitrides, a site's thermodynamic level in HSE06 moved by 0.05 eV in VASP at the same structures (root mean square), by 0.2 in a cell four times as large, and by 0.2 with 60% more starts, which moved a mean of six sites by 0.1. Most hardly moved, and a few by 1 eV or more. Those starts moved HSE06's vertical levels by 0.4 eV, and formation energies in both HSE06 and r²SCAN by 0.2, apart from two sites in Si₃N₄. Where we compared them, HSE06's gaps of such cells lay from about 1.5 eV under measured ones (SiO₂ and AlN) to about 1 over (Nb₂O₅), so whether a level near an edge is in a real film's gap isn't settled.", "check_against_measurements": "In HSE06, eleven vertical levels in amorphous oxides were 0.9 eV from measured absorption, photoemission and detrapping energies (root mean square), which misses our bar of 0.6, though an absorption also has the attraction that these leave out. The error in a change was 1.2 eV, against 2.1 for predicting none. HSE06's thermodynamic levels in two silicate glasses failed against redox potentials in melts: under 80% of pairs were in order, and changes were worse than predicting none. A melt compensates each charge and these cells don't, and the errors follow the defect's charge, by about 1 eV for each unit.", "warnings": ["Some of these results are doubtful; see the notes after them."], "definitions": "A level is the Fermi level at which two relaxed charges are equal in energy, whatever barrier lies between them. A vertical level keeps the atoms of its first charge, and has no attraction between electron and hole. Each method's edges are its own highest filled and lowest empty levels of the same cell with nothing added. They can be tail states, and they and the film's own traps can lie on the miscoordinated atoms that a fast quench leaves. U is the level at which a charge gains an electron less that at which it loses one. It is given only at sites where every carrier is on or beside the defect, and the spin on the Cr changes in both steps with no bond between anions made or broken, so its mean needn't be the difference of the mean levels. A carrier counts as spread if under about half of it lies in a sphere of 15 atoms' volume. So small a cell can't hold a shallow, hydrogen-like state. A state with no unpaired electron is spin-restricted. Each method has its own state of each charge, which is the lowest that it found, except that one with a spread carrier has to be 0.7 eV lower to count, and one with a carrier trapped elsewhere 0.5 eV. Charges that weren't tried can be lower, as the film itself can trap further carriers. A bond is any contact within 0.45 Å of the covalent radii's sum that no third atom bridges at over 80°. Formation energies have the Fermi level at the method's own valence edge, and exchange atoms with bcc Cr and hcp Mg. They leave out what the glass itself gained, where undoing the defect shows a gain. If the Cr held all the change, its formal valence would be the charge plus 2.", "charges_tried": ["+3", "+2", "+1", "0", "−1"], "charges_left_out_as_too_large_for_the_cell": ["+4"], "sites": 6, "levels": [{"charges": "+3/+2", "above_valence_edge_in_hse06_ev": {"mean": -0.21, "standard_deviation": 0.39, "sites": 6}, "below_conduction_edge_in_hse06_ev": {"mean": 5.94, "standard_deviation": 0.41, "sites": 6}, "above_valence_edge_by_site_in_hse06_ev": [-0.67, 0.19, 0.25, -0.35, -0.07, -0.59], "above_valence_edge_where_all_carriers_are_on_or_beside_the_defect_in_hse06_ev": {"mean": -0.28, "standard_deviation": 0.43, "sites": 3}, "above_valence_edge_in_r2scan_ev": {"mean": -0.68, "standard_deviation": 0.35, "sites": 6}, "notes_on_hse06": ["At 4 of the 6 sites it lies below the valence edge, so charge +3 is at best metastable.", "At 3 of the 6 sites a carrier lies mainly on the film's atoms beyond the defect's first neighbours at charge +3, in a trap that the film has anyway or that the defect made."]}, {"charges": "+2/+1", "above_valence_edge_in_hse06_ev": {"mean": 0.73, "standard_deviation": 0.6, "sites": 6}, "below_conduction_edge_in_hse06_ev": {"mean": 5.01, "standard_deviation": 0.5, "sites": 6}, "above_valence_edge_by_site_in_hse06_ev": [0.81, 1.54, 0.12, 0.96, 0.98, -0.06], "above_valence_edge_in_r2scan_ev": {"mean": 0.34, "standard_deviation": 0.58, "sites": 6}, "notes_on_hse06": ["At 1 of the 6 sites it lies below the valence edge, so charge +2 is at best metastable."]}, {"charges": "+1/0", "above_valence_edge_in_hse06_ev": {"mean": 2.85, "standard_deviation": 0.71, "sites": 6}, "below_conduction_edge_in_hse06_ev": {"mean": 2.89, "standard_deviation": 0.67, "sites": 6}, "above_valence_edge_by_site_in_hse06_ev": [3.17, 3.2, 1.66, 3.4, 2.3, 3.36], "above_valence_edge_in_r2scan_ev": {"mean": 2.31, "standard_deviation": 0.7, "sites": 6}}, {"charges": "0/−1", "above_valence_edge_in_hse06_ev": {"mean": 5.22, "standard_deviation": 0.39, "sites": 6}, "below_conduction_edge_in_hse06_ev": {"mean": 0.51, "standard_deviation": 0.28, "sites": 6}, "above_valence_edge_by_site_in_hse06_ev": [5.55, 5.6, 5.23, 5.46, 4.84, 4.66], "above_valence_edge_where_all_carriers_are_on_or_beside_the_defect_in_hse06_ev": {"mean": 5.18, "standard_deviation": 0.42, "sites": 5}, "above_valence_edge_in_r2scan_ev": {"mean": 4.26, "standard_deviation": 0.41, "sites": 6}, "notes_on_hse06": ["At 1 of the 6 sites a carrier lies mainly on the film's atoms beyond the defect's first neighbours at charge −1, in a trap that the film has anyway or that the defect made."]}, {"charges": "+3/+1", "above_valence_edge_in_hse06_ev": {"mean": 0.26, "standard_deviation": 0.4, "sites": 6}, "below_conduction_edge_in_hse06_ev": {"mean": 5.47, "standard_deviation": 0.34, "sites": 6}, "above_valence_edge_by_site_in_hse06_ev": [0.07, 0.87, 0.18, 0.31, 0.45, -0.33], "above_valence_edge_where_all_carriers_are_on_or_beside_the_defect_in_hse06_ev": {"mean": 0.42, "standard_deviation": 0.41, "sites": 3}, "above_valence_edge_in_r2scan_ev": {"mean": -0.17, "standard_deviation": 0.41, "sites": 6}, "notes_on_hse06": ["At 3 of the 6 sites a carrier lies mainly on the film's atoms beyond the defect's first neighbours at charge +3, in a trap that the film has anyway or that the defect made.", "At 1 of the 6 sites it lies below the valence edge, so charge +3 is at best metastable."]}], "vertical_levels": [{"from_charge": "+3", "to_charge": "+2", "above_valence_edge_in_hse06_ev": {"mean": 1.27, "standard_deviation": 0.53, "sites": 3}, "below_conduction_edge_in_hse06_ev": {"mean": 4.57, "standard_deviation": 0.55, "sites": 3}, "above_valence_edge_by_site_in_hse06_ev": [0.68, 1.71, null, 1.42, null, null], "notes_on_hse06": ["At 3 of the 6 sites there is no value, as a carrier lay away from the defect, the orbital nearest the gap wasn't the defect's, the changed state wasn't found on it, or a calculation failed. The mean leaves such sites out."]}, {"from_charge": "+2", "to_charge": "+1", "above_valence_edge_in_hse06_ev": {"mean": 2.53, "standard_deviation": 0.89, "sites": 6}, "below_conduction_edge_in_hse06_ev": {"mean": 3.2, "standard_deviation": 0.79, "sites": 6}, "above_valence_edge_by_site_in_hse06_ev": [2.85, 3.78, 1.94, 2.61, 2.85, 1.17]}, {"from_charge": "+1", "to_charge": "+2", "above_valence_edge_in_hse06_ev": {"mean": -0.76, "standard_deviation": 0.26, "sites": 3}, "below_conduction_edge_in_hse06_ev": {"mean": 6.5, "standard_deviation": 0.13, "sites": 3}, "above_valence_edge_by_site_in_hse06_ev": [null, -0.61, null, -0.61, null, -1.06], "notes_on_hse06": ["At 3 of the 6 sites there is no value, as a carrier lay away from the defect, the orbital nearest the gap wasn't the defect's, the changed state wasn't found on it, or a calculation failed. The mean leaves such sites out.", "At 3 of the 6 sites it lies within the valence band."]}, {"from_charge": "+1", "to_charge": "0", "above_valence_edge_in_hse06_ev": {"mean": 4.7, "standard_deviation": 0.62, "sites": 6}, "below_conduction_edge_in_hse06_ev": {"mean": 1.03, "standard_deviation": 0.62, "sites": 6}, "above_valence_edge_by_site_in_hse06_ev": [4.88, 4.82, 3.58, 5.13, 4.46, 5.33]}, {"from_charge": "0", "to_charge": "+1", "above_valence_edge_in_hse06_ev": {"mean": 1.24, "standard_deviation": 0.44, "sites": 5}, "below_conduction_edge_in_hse06_ev": {"mean": 4.51, "standard_deviation": 0.38, "sites": 5}, "above_valence_edge_by_site_in_hse06_ev": [1.38, 1.49, null, 1.63, 0.52, 1.18], "notes_on_hse06": ["At 1 of the 6 sites there is no value, as a carrier lay away from the defect, the orbital nearest the gap wasn't the defect's, the changed state wasn't found on it, or a calculation failed. The mean leaves such sites out."]}, {"from_charge": "0", "to_charge": "−1", "above_valence_edge_in_hse06_ev": {"mean": 6.27, "sites": 1}, "below_conduction_edge_in_hse06_ev": {"mean": -0.61, "sites": 1}, "above_valence_edge_by_site_in_hse06_ev": [null, null, null, null, 6.27, null], "notes_on_hse06": ["At 5 of the 6 sites there is no value, as a carrier lay away from the defect, the orbital nearest the gap wasn't the defect's, the changed state wasn't found on it, or a calculation failed. The mean leaves such sites out.", "At 1 of the 6 sites it lies within the conduction band."]}, {"from_charge": "−1", "to_charge": "0", "above_valence_edge_in_hse06_ev": {"mean": 3.29, "standard_deviation": 0.47, "sites": 5}, "below_conduction_edge_in_hse06_ev": {"mean": 2.44, "standard_deviation": 0.37, "sites": 5}, "above_valence_edge_by_site_in_hse06_ev": [3.35, 3.81, 3.51, null, 3.23, 2.55], "notes_on_hse06": ["At 1 of the 6 sites there is no value, as a carrier lay away from the defect, the orbital nearest the gap wasn't the defect's, the changed state wasn't found on it, or a calculation failed. The mean leaves such sites out."]}], "u_by_charge_in_hse06_ev": {"+2": {"mean": 1.38, "standard_deviation": 0.09, "sites": 3}, "+1": {"mean": 2.12, "standard_deviation": 0.78, "sites": 6}, "0": {"mean": 2.44, "standard_deviation": 0.81, "sites": 5}}, "states_in_hse06": [{"charge": "+3", "sites_by_where_its_carriers_lie": {"on or beside the defect": 3, "some trapped elsewhere in the film": 3}, "sites_where_it_is_the_lowest_of_the_charges_tried_somewhere_in_the_gap": 2, "sites_by_unpaired_electrons": {"1": 5, "3": 1}, "sites_by_element_with_most_spin": {"Cr": 6}, "the_guests_spin_and_bonds_are_of": "the 3 of these sites with no carrier elsewhere", "spin_on_the_added_Cr_where_the_state_has_unpaired_electrons": {"mean": 1.08, "standard_deviation": 0.04, "sites": 3}, "bonds_of_the_added_Cr": {"O": {"mean_number": 4.7, "mean_length_angstrom": 1.76}}, "formation_energy_in_r2scan_ev": {"mean": 0.76, "standard_deviation": 1.02, "sites": 6}}, {"charge": "+2", "sites_by_where_its_carriers_lie": {"on or beside the defect": 6}, "sites_where_it_is_the_lowest_of_the_charges_tried_somewhere_in_the_gap": 4, "sites_by_unpaired_electrons": {"2": 6}, "sites_by_element_with_most_spin": {"Cr": 6}, "spin_on_the_added_Cr_where_the_state_has_unpaired_electrons": {"mean": 1.93, "standard_deviation": 0.05, "sites": 6}, "bonds_of_the_added_Cr": {"O": {"mean_number": 5.0, "mean_length_angstrom": 1.87}}, "formation_energy_in_r2scan_ev": {"mean": 0.08, "standard_deviation": 0.92, "sites": 6}}, {"charge": "+1", "sites_by_where_its_carriers_lie": {"on or beside the defect": 6}, "sites_where_it_is_the_lowest_of_the_charges_tried_somewhere_in_the_gap": 6, "sites_by_unpaired_electrons": {"3": 6}, "sites_by_element_with_most_spin": {"Cr": 6}, "spin_on_the_added_Cr_where_the_state_has_unpaired_electrons": {"mean": 2.8, "standard_deviation": 0.02, "sites": 6}, "bonds_of_the_added_Cr": {"O": {"mean_number": 5.0, "mean_length_angstrom": 1.97}}, "formation_energy_in_r2scan_ev": {"mean": 0.42, "standard_deviation": 0.61, "sites": 6}}, {"charge": "0", "sites_by_where_its_carriers_lie": {"on or beside the defect": 6}, "sites_where_it_is_the_lowest_of_the_charges_tried_somewhere_in_the_gap": 6, "sites_by_unpaired_electrons": {"4": 6}, "sites_by_element_with_most_spin": {"Cr": 6}, "spin_on_the_added_Cr_where_the_state_has_unpaired_electrons": {"mean": 3.71, "standard_deviation": 0.03, "sites": 6}, "bonds_of_the_added_Cr": {"O": {"mean_number": 4.7, "mean_length_angstrom": 2.09}}, "formation_energy_in_r2scan_ev": {"mean": 2.72, "standard_deviation": 0.31, "sites": 6}}, {"charge": "−1", "sites_by_where_its_carriers_lie": {"on or beside the defect": 5, "some trapped elsewhere in the film": 1}, "sites_where_it_is_the_lowest_of_the_charges_tried_somewhere_in_the_gap": 6, "sites_by_unpaired_electrons": {"5": 5, "3": 1}, "sites_by_element_with_most_spin": {"Cr": 6}, "the_guests_spin_and_bonds_are_of": "the 5 of these sites with no carrier elsewhere", "spin_on_the_added_Cr_where_the_state_has_unpaired_electrons": {"mean": 4.44, "standard_deviation": 0.12, "sites": 5}, "bonds_of_the_added_Cr": {"O": {"mean_number": 3.4, "mean_length_angstrom": 2.17}, "Mg": {"mean_number": 0.2, "mean_length_angstrom": 3.2}}, "formation_energy_in_r2scan_ev": {"mean": 6.99, "standard_deviation": 0.41, "sites": 6}}], "film": {"cells": 6, "atoms_in_a_cell": {"Ca": 11, "Mg": 11, "O": 66, "Si": 22}, "atoms_of_all_its_cells_by_number_of_bonds_in_r2scan": {"Ca": {"4": 2, "5": 20, "6": 30, "7": 14}, "Mg": {"4": 31, "5": 33, "6": 2}, "O": {"2": 66, "3": 236, "4": 94}, "Si": {"4": 131, "5": 1}}, "density_in_r2scan_rvv10_g_per_cm3": 2.77, "static_dielectric_constant_in_r2scan": 7.65, "electronic_dielectric_constant_in_r2scan": 2.61, "gap_in_hse06_ev": 5.73, "gap_in_r2scan_ev": 4.63}, "notes_on_the_results": {"warnings": ["HSE06 often shares a hole between two O in silica, as at five of our six sites of Al there, where spin resonance finds it on one."]}, "run_times": ["a batch of r²SCAN relaxations in our DFT code, 163 runs (110 atoms): 14 to 1,230 s each on 16 vCPUs (AMD EPYC, Intel Xeon).", "a batch of r²SCAN single points in our DFT code, 6 runs (110 atoms): 9 to 22 s each on 16 vCPUs (AMD EPYC).", "a batch of HSE06 relaxations in our DFT code, 50 runs (110 atoms): 61 to 1,518 s each on 16 vCPUs (AMD EPYC).", "a batch of HSE06 single points in our DFT code, 12 runs (110 atoms): 25 to 8,094 s each on 16 vCPUs (AMD EPYC, Intel Xeon)."]}